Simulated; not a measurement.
{"formula": "YRh2Al2", "space_group": "P4/nmm", "property": "Bader charges", "method": {"name": "r²SCAN, with Bader's analysis of the density", "program": "our DFT code", "known_error": "In our tests on over 100 crystals, our DFT code's and VASP's mean charges of an element differed by 0.01 e in the median, and by about 0.3 e at most, in perchlorates, where our DFT code's match a calculation with all the electrons."}, "notes": ["Sites are numbered by element in the order of the structure's list, and are given only where an element's atoms differ by 0.05 e or more.", "A Bader charge is not an oxidation state: in a salt it's usually smaller, and in an alloy it also counts how the atoms share the space.", "Our own script averages the atoms' charges, and gives any maximum of the density on a bond between two like atoms of a non-metal or metalloid to those atoms.", "Electrons between the atoms, as in an electride, count as an atom's unless the density has a maximum there."], "values": {"mean_charges_e": {"Y": 1.81, "Rh": -2.59, "Al": 1.68}, "charges_of_unlike_sites_e": {"Rh1": -2.07, "Rh2": -3.1, "Al1": 1.63, "Al2": 1.74}, "mean_basin_volumes_Å3": {"Y": 15.5, "Rh": 28.7, "Al": 7.8}}, "structure": {"origin_choice": 2, "cell": {"a": 4.237, "c": 9.86}, "sites": [["Y", "2c", 0.25, 0.25, 0.2375], ["Rh", "2a", 0.75, 0.25, 0], ["Rh", "2c", 0.25, 0.25, 0.6313], ["Al", "2b", 0.75, 0.25, 0.5], ["Al", "2c", 0.25, 0.25, 0.8787]], "relaxed_in": "r²SCAN", "starting_structure": "a calculated one from the Alexandria database"}, "ground_state": {"method": "r²SCAN", "program": "our DFT code", "energy_above_hull_meV_per_atom": 69, "magnetic_order": "none"}, "run_times": {"this_property": ["Our DFT code, r²SCAN single point with Bader charges (10 atoms, 486 k-points): 32 s on 4 vCPUs (AMD EPYC)."]}}